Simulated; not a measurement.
{"formula": "V6FeSi", "space_group": "Pm-3", "property": "magnetocrystalline anisotropy and orbital moments", "method": {"name": "r²SCAN with spin–orbit coupling, by second variation with a local stand-in for r²SCAN's exchange–correlation kernel in the spins' response", "program": "dft", "known_error": "We haven't tested its orbital moments against measurements."}, "notes": ["In the calculated order, spins are opposed in all of the Fe–Fe pairs at 4.65 Å and in none at 6.58 Å. The real crystal's pattern can be another.", "Orbital moments are means over a site's atoms, within atomic spheres, in second variation, and positive where parallel to the atom's spin.", "The finest k-mesh has 216 points, with 117 empty bands and a smearing of 0.1 eV.", "The remaining notes are on the crystal's structure and ground state.", "r²SCAN puts the magnetic metals Cr, Fe and Co too low in energy beside many of their compounds, so one that has been made can seem unstable, most of all where that element is among its competing phases.", "r²SCAN can give a metal moments that are too large, or that the real one lacks, and can choose the wrong order."], "values": {"anisotropy_constant_MJ_per_m3": null, "orbital_moments_μB": {"spins along a": {"Fe": 0.021}}}, "structure": {"cell": {"a": 4.655}, "sites": [["V", "6f", 0.2461, 0, 0.5], ["Fe", "1a", 0, 0, 0], ["Si", "1b", 0.5, 0.5, 0.5]], "relaxed_in": "r²SCAN", "starting_structure": "a guess, made by putting other elements into a known structure and scaling its cell"}, "ground_state": {"method": "r²SCAN", "program": "dft", "energy_above_hull_meV_per_atom": 17, "magnetic_order": "antiferromagnetic"}, "notes_on_the_results": {"notes": ["Spin–orbit coupling is added to the collinear state by second variation. In r²SCAN the spin moments within atomic spheres are Fe ±1.51 μB.", "The crystal and its order are cubic, so to second order in the coupling no direction is favoured. The fourth-order constant that is left isn't calculated. In a metal it is usually some hundredths of a MJ/m³, but can be much more where an atom has a large orbital moment."]}, "run_times": {"this_property": ["r²SCAN single point with force-theorem magnetic anisotropy (16 atoms, 6×6×6 k-mesh, spin-polarised): 22 s on 16 vCPUs (Intel Xeon)."]}}